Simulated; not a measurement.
{"formula": "Sm(SeO3)Cl", "space_group": "Pnma", "property": "infrared spectrum", "method": {"name": "r²SCAN, from the harmonic vibrations at Γ and the Born charges", "program": "our DFT code", "known_error": "In our tests of r²SCAN on 200 measured infrared and Raman lines of 41 crystals, half of the frequencies were within 1.6% and nine in ten within 7%, soft ones worst, but no intensity was compared with a measurement; none of those tests used our PAW files with 4f in the core."}, "notes": ["By symmetry, the optical modes are 11Ag + 7B1g + 11B2g + 7B3g, seen in Raman spectra alone; 10B1u + 6B2u + 10B3u, seen in infrared spectra alone; and 7Au, seen in neither.", "Only a few kinds of bond are examined in naming a mode's motion, so it may also stretch others.", "The lines are at their harmonic, transverse frequencies. Stability away from Γ wasn't calculated. Intensities are areas, averaged over directions and for a mole of the formula as it's written. A relative one has the largest as 100, and is null where symmetry forbids the line. Brackets give the direction of the field that is absorbed. Only the main shares of the kinetic energy are given.", "The remaining notes are on the crystal's structure and ground state.", "Sm is calculated as trivalent, with its 4f electrons held in the core, so their moment and levels are left out. Its PAW file is pslibrary's, regenerated with an added f projector that was set by agreement with VASP.", "Sm's empty 4f level may really lie below the conduction band, and narrow the gap.", "The gap in r²SCAN is usually too narrow, unless a real 4f level lies inside it."], "structure": {"cell": {"a": 7.38, "b": 7.104, "c": 8.974}, "sites": [["Sm", "4c", 0.1087, 0.25, 0.0382], ["Se", "4c", 0.213, 0.25, 0.6308], ["Cl", "4c", 0.4438, 0.25, 0.1823], ["O", "4c", 0.2519, 0.25, 0.8145], ["O", "8d", 0.143, 0.5754, 0.0688]], "relaxed_in": "r²SCAN", "starting_structure": "a calculated one from the Materials Project"}, "values": {"infrared_active_lines": 26, "strongest_line_cm-1": 648, "its_intensity_km_per_mol": 1055, "total_intensity_km_per_mol": 3654, "highest_polar_longitudinal_frequency_cm-1": 903, "lines": [{"frequency_cm-1": 36, "symmetry": "Au", "relative_intensity": null, "raman_active": false, "kinetic_energy": "Sm 44%, Se 36%"}, {"frequency_cm-1": 53, "symmetry": "B2g", "relative_intensity": null, "raman_active": true, "kinetic_energy": "Sm 40%, Se 27%, Cl 19%"}, {"frequency_cm-1": 57, "symmetry": "Ag", "relative_intensity": null, "raman_active": true, "kinetic_energy": "Se 46%, O 22%, Sm 21%", "motion": "shifts SeO₃ groups"}, {"frequency_cm-1": 61, "symmetry": "B3g", "relative_intensity": null, "raman_active": true, "kinetic_energy": "Cl 86%"}, {"frequency_cm-1": 62, "symmetry": "B1u (∥ c)", "relative_intensity": 0, "raman_active": false, "kinetic_energy": "Sm 47%, Se 24%, O 16%"}, {"frequency_cm-1": 62, "symmetry": "Au", "relative_intensity": null, "raman_active": false, "kinetic_energy": "Cl 86%"}, {"frequency_cm-1": 62, "symmetry": "B2u (∥ b)", "relative_intensity": 0, "raman_active": false, "kinetic_energy": "Cl 54%, O 43%"}, {"frequency_cm-1": 71, "symmetry": "B1g", "relative_intensity": null, "raman_active": true, "kinetic_energy": "Cl 94%"}, {"frequency_cm-1": 76, "symmetry": "B3u (∥ a)", "relative_intensity": 2, "raman_active": false, "kinetic_energy": "Se 40%, Sm 25%, Cl 21%"}, {"frequency_cm-1": 81, "symmetry": "Ag", "relative_intensity": null, "raman_active": true, "kinetic_energy": "Sm 72%"}, {"frequency_cm-1": 89, "symmetry": "B3g", "relative_intensity": null, "raman_active": true, "kinetic_energy": "O 37%, Se 34%, Sm 26%"}, {"frequency_cm-1": 92, "symmetry": "B2u (∥ b)", "relative_intensity": 4, "raman_active": false, "kinetic_energy": "O 57%, Cl 32%", "motion": "turns SeO₃ groups"}, {"frequency_cm-1": 93, "symmetry": "B1g", "relative_intensity": null, "raman_active": true, "kinetic_energy": "Se 48%, Sm 27%, O 21%"}, {"frequency_cm-1": 101, "symmetry": "Ag", "relative_intensity": null, "raman_active": true, "kinetic_energy": "Cl 72%"}, {"frequency_cm-1": 103, "symmetry": "B2g", "relative_intensity": null, "raman_active": true, "kinetic_energy": "O 43%, Se 33%, Sm 20%"}, {"frequency_cm-1": 104, "symmetry": "B1u (∥ c)", "relative_intensity": 0, "raman_active": false, "kinetic_energy": "O 47%, Se 32%, Sm 20%"}, {"frequency_cm-1": 105, "symmetry": "B3u (∥ a)", "relative_intensity": 0, "raman_active": false, "kinetic_energy": "Cl 67%, Se 20%"}, {"frequency_cm-1": 105, "symmetry": "B2g", "relative_intensity": null, "raman_active": true, "kinetic_energy": "Sm 64%, Cl 19%"}, {"frequency_cm-1": 114, "symmetry": "B3g", "relative_intensity": null, "raman_active": true, "kinetic_energy": "O 72%", "motion": "turns SeO₃ groups"}, {"frequency_cm-1": 124, "symmetry": "B1g", "relative_intensity": null, "raman_active": true, "kinetic_energy": "O 92%", "motion": "turns SeO₃ groups"}, {"frequency_cm-1": 135, "symmetry": "B1u (∥ c)", "relative_intensity": 1, "raman_active": false, "kinetic_energy": "Cl 80%"}, {"frequency_cm-1": 138, "symmetry": "Au", "relative_intensity": null, "raman_active": false, "kinetic_energy": "O 46%, Sm 26%, Se 25%"}, {"frequency_cm-1": 141, "symmetry": "B2g", "relative_intensity": null, "raman_active": true, "kinetic_energy": "Cl 60%, Sm 17%"}, {"frequency_cm-1": 151, "symmetry": "Ag", "relative_intensity": null, "raman_active": true, "kinetic_energy": "Sm 79%"}, {"frequency_cm-1": 155, "symmetry": "B2u (∥ b)", "relative_intensity": 5, "raman_active": false, "kinetic_energy": "Se 38%, Sm 37%, O 23%"}, {"frequency_cm-1": 155, "symmetry": "B3u (∥ a)", "relative_intensity": 0, "raman_active": false, "kinetic_energy": "Sm 77%"}, {"frequency_cm-1": 170, "symmetry": "Au", "relative_intensity": null, "raman_active": false, "kinetic_energy": "O 80%", "motion": "turns SeO₃ groups"}, {"frequency_cm-1": 174, "symmetry": "B2g", "relative_intensity": null, "raman_active": true, "kinetic_energy": "O 43%, Sm 38%, Se 17%"}, {"frequency_cm-1": 185, "symmetry": "B1g", "relative_intensity": null, "raman_active": true, "kinetic_energy": "Sm 65%, O 18%, Se 16%"}, {"frequency_cm-1": 191, "symmetry": "Ag", "relative_intensity": null, "raman_active": true, "kinetic_energy": "Se 46%, O 42%"}, {"frequency_cm-1": 192, "symmetry": "B3g", "relative_intensity": null, "raman_active": true, "kinetic_energy": "Sm 66%, Se 18%, O 15%"}, {"frequency_cm-1": 201, "symmetry": "B3u (∥ a)", "relative_intensity": 9, "raman_active": false, "kinetic_energy": "Sm 35%, O 32%, Se 28%"}, {"frequency_cm-1": 205, "symmetry": "B1u (∥ c)", "relative_intensity": 14, "raman_active": false, "kinetic_energy": "O 55%, Sm 39%"}, {"frequency_cm-1": 214, "symmetry": "B1u (∥ c)", "relative_intensity": 18, "raman_active": false, "kinetic_energy": "Sm 38%, Se 26%, Cl 22%"}, {"frequency_cm-1": 219, "symmetry": "B3u (∥ a)", "relative_intensity": 0, "raman_active": false, "kinetic_energy": "O 47%, Cl 34%, Se 16%"}, {"frequency_cm-1": 220, "symmetry": "Ag", "relative_intensity": null, "raman_active": true, "kinetic_energy": "O 65%, Se 20%"}, {"frequency_cm-1": 224, "symmetry": "B2g", "relative_intensity": null, "raman_active": true, "kinetic_energy": "Se 43%, O 38%, Sm 16%", "motion": "shifts SeO₃ groups"}, {"frequency_cm-1": 228, "symmetry": "Ag", "relative_intensity": null, "raman_active": true, "kinetic_energy": "Cl 85%"}, {"frequency_cm-1": 230, "symmetry": "B3u (∥ a)", "relative_intensity": 10, "raman_active": false, "kinetic_energy": "Cl 56%, O 37%"}, {"frequency_cm-1": 243, "symmetry": "B2g", "relative_intensity": null, "raman_active": true, "kinetic_energy": "Cl 93%"}, {"frequency_cm-1": 246, "symmetry": "B1u (∥ c)", "relative_intensity": 0, "raman_active": false, "kinetic_energy": "Cl 68%, Se 20%"}, {"frequency_cm-1": 281, "symmetry": "Au", "relative_intensity": null, "raman_active": false, "kinetic_energy": "O 78%", "motion": "stretches Sm–O"}, {"frequency_cm-1": 288, "symmetry": "B3g", "relative_intensity": null, "raman_active": true, "kinetic_energy": "O 93%", "motion": "turns SeO₃ groups"}, {"frequency_cm-1": 293, "symmetry": "B1g", "relative_intensity": null, "raman_active": true, "kinetic_energy": "O 93%", "motion": "turns SeO₃ groups"}, {"frequency_cm-1": 293, "symmetry": "B2u (∥ b)", "relative_intensity": 14, "raman_active": false, "kinetic_energy": "O 87%", "motion": "turns SeO₃ groups"}, {"frequency_cm-1": 327, "symmetry": "Au", "relative_intensity": null, "raman_active": false, "kinetic_energy": "O 94%", "motion": "bends SeO₃ groups"}, {"frequency_cm-1": 338, "symmetry": "B2u (∥ b)", "relative_intensity": 4, "raman_active": false, "kinetic_energy": "O 91%", "motion": "bends SeO₃ groups"}, {"frequency_cm-1": 340, "symmetry": "B1g", "relative_intensity": null, "raman_active": true, "kinetic_energy": "O 88%", "motion": "bends SeO₃ groups"}, {"frequency_cm-1": 341, "symmetry": "B3g", "relative_intensity": null, "raman_active": true, "kinetic_energy": "O 90%", "motion": "bends SeO₃ groups"}, {"frequency_cm-1": 416, "symmetry": "Ag", "relative_intensity": null, "raman_active": true, "kinetic_energy": "O 74%, Se 24%", "motion": "bends SeO₃ groups"}, {"frequency_cm-1": 427, "symmetry": "B3u (∥ a)", "relative_intensity": 13, "raman_active": false, "kinetic_energy": "O 71%, Se 26%", "motion": "bends SeO₃ groups"}, {"frequency_cm-1": 431, "symmetry": "B1u (∥ c)", "relative_intensity": 0, "raman_active": false, "kinetic_energy": "O 80%, Se 18%", "motion": "bends SeO₃ groups"}, {"frequency_cm-1": 432, "symmetry": "B2g", "relative_intensity": null, "raman_active": true, "kinetic_energy": "O 82%, Se 16%", "motion": "bends SeO₃ groups"}, {"frequency_cm-1": 484, "symmetry": "Ag", "relative_intensity": null, "raman_active": true, "kinetic_energy": "O 85%, Se 15%", "motion": "bends SeO₃ groups"}, {"frequency_cm-1": 502, "symmetry": "B2g", "relative_intensity": null, "raman_active": true, "kinetic_energy": "O 83%, Se 17%", "motion": "bends SeO₃ groups"}, {"frequency_cm-1": 505, "symmetry": "B3u (∥ a)", "relative_intensity": 20, "raman_active": false, "kinetic_energy": "O 83%, Se 16%", "motion": "bends SeO₃ groups"}, {"frequency_cm-1": 518, "symmetry": "B1u (∥ c)", "relative_intensity": 5, "raman_active": false, "kinetic_energy": "O 83%, Se 16%", "motion": "bends SeO₃ groups"}, {"frequency_cm-1": 648, "symmetry": "B2u (∥ b)", "relative_intensity": 100, "raman_active": false, "kinetic_energy": "O 83%, Se 17%", "motion": "stretches Se–O antisymmetrically"}, {"frequency_cm-1": 648, "symmetry": "Au", "relative_intensity": null, "raman_active": false, "kinetic_energy": "O 83%, Se 17%", "motion": "stretches Se–O antisymmetrically"}, {"frequency_cm-1": 692, "symmetry": "B3g", "relative_intensity": null, "raman_active": true, "kinetic_energy": "O 86%", "motion": "stretches Se–O antisymmetrically"}, {"frequency_cm-1": 695, "symmetry": "B1g", "relative_intensity": null, "raman_active": true, "kinetic_energy": "O 86%", "motion": "stretches Se–O antisymmetrically"}, {"frequency_cm-1": 725, "symmetry": "B1u (∥ c)", "relative_intensity": 76, "raman_active": false, "kinetic_energy": "O 85%", "motion": "stretches Se–O antisymmetrically"}, {"frequency_cm-1": 754, "symmetry": "Ag", "relative_intensity": null, "raman_active": true, "kinetic_energy": "O 86%", "motion": "stretches Se–O antisymmetrically"}, {"frequency_cm-1": 773, "symmetry": "B3u (∥ a)", "relative_intensity": 17, "raman_active": false, "kinetic_energy": "O 87%", "motion": "stretches Se–O antisymmetrically"}, {"frequency_cm-1": 820, "symmetry": "B2g", "relative_intensity": null, "raman_active": true, "kinetic_energy": "O 88%", "motion": "stretches Se–O"}, {"frequency_cm-1": 855, "symmetry": "B3u (∥ a)", "relative_intensity": 1, "raman_active": false, "kinetic_energy": "O 91%", "motion": "stretches Se–O symmetrically"}, {"frequency_cm-1": 865, "symmetry": "B1u (∥ c)", "relative_intensity": 28, "raman_active": false, "kinetic_energy": "O 91%", "motion": "stretches Se–O symmetrically"}, {"frequency_cm-1": 866, "symmetry": "Ag", "relative_intensity": null, "raman_active": true, "kinetic_energy": "O 92%", "motion": "stretches Se–O symmetrically"}, {"frequency_cm-1": 872, "symmetry": "B2g", "relative_intensity": null, "raman_active": true, "kinetic_energy": "O 89%", "motion": "stretches Se–O"}]}, "ground_state": {"method": "r²SCAN", "program": "our DFT code", "energy_above_hull_meV_per_atom": 0, "magnetic_order_without_4f_moments": "none"}, "notes_on_the_results": {"notes": ["The Born charges, as means over directions and each element's atoms, are 4.19 for Sm, 2.87 for Se, −1.30 for Cl and −1.92 for O. A line's dipole needn't follow from the mean Born charges, since their principal values run from 1.89 to 3.76 for Se, from −2.18 to −0.76 for Cl and from −3.85 to −0.79 for O."]}, "run_times": {"this_property": ["Our DFT code, r²SCAN DFPT Γ-point phonons, permittivity and Born charges with their ground state (24 atoms, 24 k-points, 32-point k-mesh for the field's response in a reduced basis): 9.6 min on 16 vCPUs (AMD EPYC)."]}}